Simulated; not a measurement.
{"formula": "Li2RuH6", "space_group": "Immm", "property": "spin–orbit splittings at the band edges", "method": {"name": "r²SCAN with spin–orbit coupling", "program": "dft", "known_error": "In our tests on 11 semiconductors with no atom heavier than tellurium, r²SCAN's split-off energies were typically 5% under the measured ones (in Carrier and Wei, arXiv:cond-mat/0403409), while its gaps are usually too narrow, and its spin splittings have had only one test against measurement (Sakano et al., arXiv:1205.3005)."}, "notes": ["The bands, and so the gap, were made self-consistent with spin–orbit coupling, with no atom moved.", "The crystal has an inversion, which with time reversal keeps every level twofold, so no band's spins are split.", "Coordinates of k are in the reciprocal axes of the conventional cell.", "The remaining notes are on the crystal's structure and ground state.", "The gap in r²SCAN is typically 20 to 30% too narrow, by our tests."], "values": {"r²SCAN_gap_without_the_coupling_eV": 1.27, "r²SCAN_gap_with_the_coupling_eV": 1.26, "valence_top_at": "zone-boundary point k = (0, 0, 1)", "conduction_bottom_at": "near k = (0, 0.63, 0)", "valence_spin_splitting_meV": 0, "valence_spin_splitting_coefficient_α_eV_Å": 0, "conduction_spin_splitting_meV": 0, "conduction_spin_splitting_coefficient_α_eV_Å": 0}, "structure": {"cell": {"a": 3.023, "b": 4.696, "c": 8.894}, "sites": [["Li", "4i", 0, 0, 0.327], ["Ru", "2a", 0, 0, 0], ["H", "4h", 0, 0.3065, 0.5], ["H", "8l", 0, 0.2348, 0.1428]], "relaxed_in": "r²SCAN", "starting_structure": "a calculated one from the Alexandria database"}, "ground_state": {"method": "r²SCAN", "program": "dft", "energy_above_hull_meV_per_atom": 62, "magnetic_order": "none"}, "notes_on_the_results": {"notes": ["Without the coupling, neither edge is a threefold level that lies clear of the other bands, so no split-off energy is given."]}, "run_times": {"this_property": ["r²SCAN+SOC single point with band energies (9 atoms, 135 k-points, with a search for the band edges over many further k-points): 4 s on 16 vCPUs (Intel Xeon)."]}}